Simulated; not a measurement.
{"formula": "ZnGa2TeS3", "space_group": "P1", "property": "electronic permittivity and Born charges", "method": {"name": "HSE06 perturbation theory, with the ions held, on the structure from r²SCAN", "program": "dft", "known_error": "In our tests of HSE06 on 19 crystals without moments, the electronic permittivity was typically 2% from the measured one, and at worst 35% too low."}, "notes": ["The indices and the reflectance, at normal incidence, hold well below the gap and above the vibrations, and the polarisability is by Clausius and Mossotti's relation. A single permittivity is a mean over directions, and the single index and the reflectance follow from the mean electronic permittivity. The principal indices are listed lowest first, and the birefringence is their spread.", "Tensors have x along a and y in the plane of a and b, and a Born tensor is that of the atom at its site's listed position, with a row for each direction of the field. An element's sites are numbered in the structure's order.", "The structure's stability wasn't tested in HSE06.", "The values leave out spin–orbit coupling.", "The remaining notes are on the crystal's structure and ground state.", "The gap in r²SCAN is typically 20 to 30% too narrow, by our tests."], "structure": {"cell": {"a": 5.481, "b": 5.557, "c": 6.489, "alpha": 112.6, "beta": 112.85, "gamma": 92.03}, "sites": [["Zn", "1a", 0, 0, 0], ["Ga", "1a", 0.5234, 0.4839, 0.0059], ["Ga", "1a", 0.7853, 0.2654, 0.5238], ["Te", "1a", 0.3832, 0.8587, 0.2974], ["S", "1a", 0.1449, 0.1357, 0.7565], ["S", "1a", 0.6459, 0.6112, 0.7554], ["S", "1a", 0.8855, 0.3678, 0.2513]], "relaxed_in": "r²SCAN", "starting_structure": "a calculated one from the Open Quantum Materials Database"}, "values": {"electronic_permittivity": 6.02, "refractive_index": 2.45, "principal_refractive_indices": [2.429, 2.447, 2.485], "birefringence": 0.056, "reflectance_below_the_gap": 0.177, "electronic_polarisability_Å3_per_formula_unit": 24.5, "electronic_permittivity_tensor": [[5.97, -0.07, -0.04], [-0.07, 5.98, 0.09], [-0.04, 0.09, 6.11]], "born_charges_e": [{"site": "Zn", "mean": 2.08, "tensor": [[2.15, -0.31, 0.06], [0.26, 2.29, -0.02], [0.1, -0.08, 1.81]]}, {"site": "Ga1", "mean": 2.69, "tensor": [[2.8, 0.43, -0.02], [-0.54, 2.7, 0.08], [-0.06, 0.16, 2.57]]}, {"site": "Ga2", "mean": 2.67, "tensor": [[2.39, -0.22, 0.01], [0.19, 2.43, -0.04], [0.07, 0.14, 3.18]]}, {"site": "Te", "mean": -1.12, "tensor": [[-0.99, 0.43, -0.42], [0.41, -1.26, -0.4], [-0.38, -0.33, -1.12]]}, {"site": "S1", "mean": -2.1, "tensor": [[-2.2, -0.35, -0.49], [-0.38, -1.88, 0.08], [-0.51, 0.21, -2.21]]}, {"site": "S2", "mean": -2.07, "tensor": [[-2.06, -0.4, 0.43], [-0.33, -2.0, -0.43], [0.56, -0.49, -2.14]]}, {"site": "S3", "mean": -2.15, "tensor": [[-2.08, 0.41, 0.44], [0.39, -2.27, 0.72], [0.23, 0.4, -2.08]]}]}, "ground_state": {"method": "r²SCAN", "program": "dft", "energy_above_hull_meV_per_atom": 31, "magnetic_order": "none"}, "run_times": {"this_property": ["HSE06 single point (7 atoms, 36 k-points): 17 s on 16 vCPUs (AMD EPYC).", "HSE06 DFPT permittivity and Born charges with their ground state (7 atoms, 36 k-points, further k-points of its own for the field's response): 4.3 min on 16 vCPUs (AMD EPYC).", "Together these used 74 vCPU-minutes."]}}